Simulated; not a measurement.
{"formula": "CaSe", "space_group": "Fm-3m", "property": "the elastic constants, and the bulk, shear and Young's moduli", "method": {"name": "small strains, starting from the crystal as relaxed in rVV10", "program": "VASP 6.6.1", "run_in": "rVV10", "as_run": ["VASP strained the relaxed crystal, in rVV10."], "in_general": "The cell is strained slightly along each independent direction, its atoms are relaxed, and the elastic constants are read from the stresses, in the ground state's own method and magnetic order. The moduli are Hill's means for a dense polycrystal at 0 K. They say how a perfect crystal gives at first, and nothing of when it yields or breaks. Our DFT code, VASP or ABINIT gives the forces and stresses, and our own scripts fit the constants to them. Outside our DFT code they also relax the atoms, and they correct VASP's stress for its cutoff."}, "notes": ["VASP strained the relaxed crystal, in rVV10."], "structure": {"cell": {"a": 5.959}, "sites": [["Ca", "4a", 0, 0, 0], ["Se", "4b", 0.5, 0.5, 0.5]], "relaxed_in": "rVV10", "starting_structure": "a measured one from the Crystallography Open Database"}, "values": {"bulk_modulus_in_GPa": 50, "shear_modulus_in_GPa": 34, "Young's_modulus_in_GPa": 83}, "notes_on_the_results": {"notes": ["Elastic constants in GPa (atoms relaxed under strains of about 1%): C₁₁ = 112, C₁₂ = 19.4, C₄₄ = 27.2.", "A polycrystal, by Hill's mean: bulk modulus 50.2 GPa, shear modulus 33.7 GPa, Young's modulus 82.6 GPa, Poisson's ratio 0.23."]}, "run_times": {"this_calculation": ["The learned potential PET-OMat, finite-difference Hessian to precondition DFT's relaxation, 2 runs (2 atoms): 1 s each on 4 vCPUs (AMD EPYC).", "VASP, rVV10 relaxation in a fixed cell for the elastic constants, 2 runs (2 atoms, 7×7×7 k-mesh, 1 step): 17 to 25 s each on 16 vCPUs (AMD EPYC).", "Together these used 11 vCPU-minutes."]}}